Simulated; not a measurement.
{"formula": "Rb2SrCeTe4", "space_group": "P2/m", "property": "refractive index and optical absorption", "method": {"name": "r²SCAN+rVV10 by independent particles, moved to HSE06's gap, without excitons, local fields, phonons or spin–orbit coupling", "program": "dft", "known_error": "In our tests on 54 crystals with direct gaps over 1.2 eV, it missed the refractive index measured below the gap by 3% on average, while Abbe numbers were about a quarter too high, and absorption near the edge was often only half the measured."}, "notes": ["The onsets share the error of HSE06's gap. In our three tests on gaps that end in an empty f level, HSE06 without spin–orbit coupling lay 0 to 1.1 eV above the measured optical gap.", "The remaining notes are on the crystal's structure and ground state.", "r²SCAN leaves the 4f electron of trivalent Ce at the Fermi level, which can make an insulator a metal. A partly filled 4f shell has several states in r²SCAN, and a calculation can end in one that is up to 0.1 eV per atom above the lowest.", "Without spin–orbit coupling, a narrow gap in r²SCAN+rVV10 of a compound of Sb, Te, Hg or Tl can be too wide as well as too narrow.", "With spin–orbit coupling a gap in r²SCAN+rVV10 is usually too narrow, so it needn't be nearer the real one than the gap without."], "caution": "Some of these results are doubtful; see the notes after them.", "structure": {"cell": {"a": 8.101, "b": 4.69, "c": 8.802, "beta": 107.72}, "sites": [["Rb", "1a", 0, 0, 0], ["Rb", "1e", 0.5, 0.5, 0], ["Sr", "1f", 0, 0.5, 0.5], ["Ce", "1g", 0.5, 0, 0.5], ["Te", "2m", 0.2578, 0, 0.7086], ["Te", "2n", 0.2825, 0.5, 0.2966]], "relaxed_in": "r²SCAN+rVV10", "starting_structure": "a calculated one from the Alexandria database"}, "values": {"refractive_index_at_long_wavelengths": 2.47, "electronic_permittivity": 6.09, "refractive_index_at_589_nm": 2.94, "refractive_index_at_589_nm_by_polarisation": {"nearly perpendicular to the bc plane": 2.78, "at 5° from c": 2.82, "along b": 3.23}, "birefringence_at_long_wavelengths": 0.253, "birefringence_at_589_nm": 0.445, "abbe_number": null, "onset_of_direct_absorption_at_1_per_μm_eV": 1.59, "onset_above_band_gap_eV": 0.44, "onset_of_direct_absorption_at_10_per_μm_eV": 1.93, "direct_absorption_at_589_nm_per_μm": 25, "efficiency_of_an_ideal_solar_cell_0.5_μm_thick_by_direct_absorption_percent": 20.7}, "ground_state": {"method": "r²SCAN+rVV10", "program": "dft", "energy_above_hull_meV_per_atom": 48, "magnetic_order": "none"}, "notes_on_the_results": {"notes": ["Every transition is moved up by 0.80 eV, which makes the least direct gap 1.41 eV, as in HSE06. The band gap in HSE06 is 1.15 eV, and without phonons nothing is absorbed between the two.", "The transition across r²SCAN+rVV10's least direct gap, at Γ, is forbidden or nearly so: its Kane energy 2|p|²/m is under 0.01 eV. The first transition at that point whose mean Kane energy is 1 eV or more lies 2.17 eV higher.", "Some polarisation reaches 1 per μm at 1.55 eV, and at 1.77 eV all of them do, a spread of 0.23 eV. The first polarisation lies along b and the last at 33° from c, 90° apart.", "Up to 8 eV, the mean ε₂, smoothed by 0.1 eV, has peaks of 5.2 at 2.1 eV, 5.5 at 4.1 eV and 6.9 at 6.3 eV.", "Light of 589 nm lies above the direct gap, so the index there is the real part of a complex one, which we haven't tested and which can change fast with the wavelength. The mean index doesn't rise from 656 nm to 486, where it is 3.16 and 2.36, so it has no Abbe number.", "Sunlight (AM1.5G) offers 42.4 mA/cm² above the band gap of 1.15 eV, of which a film 500 nm thick on a mirror, with no reflection at its front, absorbs 26.6 by direct transitions. With only the radiative loss of a perfect absorber with that gap, a film's efficiency would be 20.7%. That is as uncertain as the absorption near the edge.", "The shift exceeds the gap that it corrects, so the strength of the absorption near the edge is uncertain. If p, d or f levels of Te form a band edge, spin–orbit coupling mixes them, which can brighten a weak or forbidden transition, though not one that parity forbids, and can shrink the spread between polarisations. r²SCAN+rVV10 misplaces the f levels of Ce, so the transitions from or to them are unreliable.", "Spin–orbit coupling, which is left out, narrows the least direct gap by 0.28 eV, and may move the onsets by as much.", "The remaining notes are on the crystal's structure and ground state.", "Its Ce comes out tetravalent, with no moment, which is doubtful in a compound without N, O, F or Cl: in our tests Ce was trivalent in all 30 such compounds that had a gap and a measured structure, though most of their formulas ask for that. So the real crystal, if it exists, may have moments on Ce, and then a narrower gap or none, whatever the method's usual error."]}, "run_times": {"this_property": ["HSE06 single point with band energies (8 atoms, 50 k-points, bands at 7 k-points): 4.1 min on 16 vCPUs (Intel Xeon).", "r²SCAN+rVV10 single point with independent-particle optics (8 atoms, 120 k-points, 60-point k-mesh for the optics, 123 bands, k·p interpolation between the k-points): 2.0 min on 4 vCPUs (Intel Xeon).", "r²SCAN+rVV10 single point with independent-particle optics (8 atoms, 120 k-points, 1 k-point for the optics, 32 empty bands): 93 s on 4 vCPUs (Intel Xeon).", "Together these used 80 vCPU-minutes."]}}